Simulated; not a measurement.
{"formula": "Hf4AuC2As", "space_group": "P-6m2", "property": "orbital make-up of the electronic states", "method": {"name": "r²SCAN, with Löwdin's projections of the states", "program": "our DFT code", "known_error": "In our tests on 61 crystals, our DFT code and VASP agreed within 0.05 eV on a centre and 1 point on a share nine times in ten, but another choice of orbitals often changes a share by 10 to 60% of itself, and typically moves a centre by 0.1 eV, or by 0.3 for an early metal's d and 0.7 for a metal's p."}, "notes": ["Our DFT code projects the states on free atoms' orbitals, made orthogonal by Löwdin's method, and our own script averages over energy, so counts and shares are approximate.", "A shell's centre is the mean energy of the middle 80% of its filled states, over all its element's atoms, and its marks are the means around their 10% and 90% points. Its count includes its share of the bonds, so a formally empty shell has one too.", "Energies are from the Fermi level, and states are counted down to −12 eV, or −17 for Hf 5d, C 2p, As 4s and As 4p. A shell may have gaps between its marks, so its centre is a mean and needn't be a level. Weight in a distant band can pull a mark far out, and the centre too.", "Densities of states are of both spins, and are converged to about 5%, except beside narrow peaks and in dips. Those at the Fermi level are averaged over about 0.1 eV, so beside a steep edge they take in its tail.", "The rest of the states lies in shells that aren't named, such as most elements' outer s, or in no orbital, as between the atoms. Most metals' empty p shells aren't projected on, so their neighbours' counts and shares take in part of that weight.", "These states are calculated without spin–orbit coupling, which would split Au 5d and Hf 5d."], "structure": {"cell": {"a": 3.366, "c": 13.131}, "sites": [["Hf", "2g", 0, 0, 0.356], ["Hf", "2h", "1/3", "2/3", 0.1648], ["Au", "1a", 0, 0, 0], ["C", "2i", "2/3", "1/3", 0.2621], ["As", "1d", "1/3", "2/3", 0.5]], "relaxed_in": "r²SCAN", "starting_structure": "a calculated one from the Open Quantum Materials Database"}, "values": {"filled_shells": {"Hf 5d": {"electrons_per_atom": 2.9, "centre_eV": null, "lower_mark_eV": null, "upper_mark_eV": -0.5}, "Au 5d": {"electrons_per_atom": 9.5, "centre_eV": -5.01, "lower_mark_eV": -5.8, "upper_mark_eV": -3.6}, "C 2p": {"electrons_per_atom": 3.4, "centre_eV": -3.52, "lower_mark_eV": -5.4, "upper_mark_eV": -2.5}, "As 4s": {"electrons_per_atom": 1.5, "centre_eV": -11.34, "lower_mark_eV": -12.7, "upper_mark_eV": -8.2}, "As 4p": {"electrons_per_atom": 3.7, "centre_eV": -3.3, "lower_mark_eV": -5.6, "upper_mark_eV": -0.8}}, "states_at_the_fermi_level_per_eV_per_atom": 0.41, "mean_states_per_eV_per_atom_in_ranges_from_the_fermi_level": {"−1.5 to 0 eV": 0.41, "−0.3 to 0 eV": 0.38, "0 to 0.3 eV": 0.45, "0 to 1.5 eV": 0.34}, "shares_at_the_fermi_level_percent": {"Hf 5d": 65, "As 4p": 8, "C 2p": 6, "Au 5d": 3, "the rest": 18}, "states_at_the_fermi_level_per_eV_per_atom_of_its_element": {"Hf 5d": 0.54, "Au 5d": 0.09, "C 2p": 0.1, "As 4s": 0.003, "As 4p": 0.26}}, "ground_state": {"method": "r²SCAN", "program": "our DFT code", "energy_above_hull_meV_per_atom": 57, "magnetic_order": "none"}, "notes_on_the_results": {"notes": ["Part of Hf 5d lies far down, among the s bands, which pull its lower mark down to −8.8 eV, and can pull its centre too, which comes out at −3.24 eV, so neither is given as a value.", "Within 1.5 eV of the Fermi level the density of states, per eV and atom and averaged over about 0.1 eV, is highest (0.68) at −0.75 eV. It stays above half of that from −1.08 to +0.47 eV. Within 1.5 eV of the Fermi level it is lowest (0.15) at the lower end of that range."]}, "run_times": {"this_property": ["Our DFT code, r²SCAN single point with density of states (8 atoms, 432 k-points, 2,420-point k-mesh for the density of states): 71 s on 4 vCPUs (AMD EPYC)."]}}